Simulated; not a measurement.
{"formula": "Ti3MnRh2Ga3", "space_group": "P-62m", "property": "relaxed structure and formation energy", "method": {"name": "r²SCAN", "program": "dft", "known_error": "On alloys and other crystals with few anions or none in our tests, it missed measured formation enthalpies by 0.05 eV per atom and volumes by 1.5% on average. Its competing phases and elements may have used any of our builds. Put on one zero, their energies agreed within 0.13 meV per atom in nine of ten, but about one magnetic run in fifty ended in another state."}, "notes": ["A learned potential took the relaxation's first steps, and DFT finished it. No distortion of lower symmetry was looked for, except any that an order of spins or orbitals brings, so the crystal may be unstable against one.", "The hull is built from a list of measured and predicted phases of these elements, in the same method. Most of those were relaxed by a learned potential and then loosely by DFT, which in a few left the potential's cell as it was.", "In our tests the cohesive energies of 22 transition metals missed by 0.4 eV per atom on average, and a compound carries its elements' errors in proportion.", "The states at the Fermi level are averaged over about 0.1 eV.", "Our list of phases has no other structure of this formula, so none was compared."], "structure": {"cell": {"a": 7.11, "c": 2.959}, "sites": [["Ti", "3f", 0.2718, 0, 0], ["Mn", "1b", 0, 0, 0.5], ["Rh", "2c", "1/3", "2/3", 0], ["Ga", "3g", 0.627, 0, 0.5]], "relaxed_in": "r²SCAN", "before_relaxation": {"source": "a calculated one from the Alexandria database", "space_group": "P-62m", "cell": {"a": 7.157, "c": 2.986}, "sites": [["Ti", "3f", 0.2708, 0, 0], ["Mn", "1b", 0, 0, 0.5], ["Rh", "2c", "1/3", "2/3", 0], ["Ga", "3g", 0.6265, 0, 0.5]]}}, "values": {"formation_energy_eV_per_atom": -0.6, "energy_above_hull_meV_per_atom": 69, "cohesive_energy_eV_per_atom": 4.68, "band_gap_eV": 0.0, "states_at_fermi_level_per_eV_per_atom": 0.49, "unenhanced_sommerfeld_coefficient_mJ_per_K2_per_mol_of_atoms": 1.16, "density_g_per_cm3": 7.86, "volume_Å3_per_atom": 14.39, "magnetic_order": "none", "dimensions_of_bonding": 3, "is_polar": false, "nearest_neighbours_Å": {"Ti–Mn": 2.43, "Ti–Rh": 2.62, "Mn–Ga": 2.65}, "neighbours": {"Ti": "2 Mn at 2.43 Å, 2 Rh at 2.62 Å, 6 Ga (4 at 2.80 and 2 at 2.93 Å) and 2 Ti at 2.96 Å", "Mn": "6 Ti at 2.43 Å, 3 Ga at 2.65 Å and 2 Mn at 2.96 Å", "Rh": "3 Ti at 2.62 Å, 6 Ga at 2.69 Å and 2 Rh at 2.96 Å", "Ga": "1 Mn at 2.65 Å, 4 Rh at 2.69 Å, 6 Ti (4 at 2.80 and 2 at 2.93 Å) and 2 Ga at 2.96 Å"}, "lowest_mixture_of_other_formulas": [{"formula": "Rh2TiGa", "space_group": "I4/mmm", "share_of_atoms": 0.444, "formation_energy_eV_per_atom": -0.951, "structure_is_from": "OQMD"}, {"formula": "Ti4MnGa3", "space_group": "I4/mcm", "share_of_atoms": 0.37, "formation_energy_eV_per_atom": -0.485, "structure_is_from": "our own calculations"}, {"formula": "TiMnGa2", "space_group": "P4/mmm", "share_of_atoms": 0.148, "formation_energy_eV_per_atom": -0.404, "structure_is_from": "Alexandria"}, {"formula": "Mn3Ga", "space_group": "I4/mmm", "share_of_atoms": 0.037, "formation_energy_eV_per_atom": -0.172, "structure_is_from": "the Materials Project"}], "energy_above_that_mixture_meV_per_atom": 69}, "notes_on_the_results": {"notes": ["The formation energy is relative to ω-Ti (lower in r²SCAN than its usual form), antiferromagnetic δ-Mn (lower in r²SCAN than its usual form), fcc Rh and α-Ga.", "No lower state came from starting with parallel or opposed spins."]}, "run_times": {"relaxation_and_ground_state": ["The learned potential PET-OMat, first guess at the structure, which DFT may not use (9 atoms): 14 s on 4 vCPUs (AMD EPYC).", "r²SCAN single point, 15 runs (9 atoms): from 13 s (468 k-points, light settings) to 48 s (648 k-points, spin-polarised, light settings) on 4 vCPUs (AMD EPYC), summing to 6.2 min.", "r²SCAN single point, 16 runs (spin-polarised, light settings): from 14 s (9 atoms, 468 k-points) to 2.6 min (36 atoms, 192 k-points) on 16 vCPUs (AMD EPYC), summing to 12 min.", "r²SCAN relaxation (9 atoms, 351 k-points, 6 steps): 25 s on 4 vCPUs (AMD EPYC).", "r²SCAN relaxation (9 atoms, 833 k-points, 4 steps): 13 s on 16 vCPUs (AMD EPYC).", "r²SCAN single point with band energies (9 atoms, 468 k-points, bands at 176 k-points): 12 s on 16 vCPUs (AMD EPYC).", "Together these used 3.7 vCPU-hours."]}}